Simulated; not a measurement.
{"film": "amorphous In–Zn oxide (In:Zn = 1:3)", "defect": "one added H", "method": "Plane-wave PAW DFT in VASP 6.6.1, with the potentials In_d, Ga_d_GW, Zn, O and H, at 450 eV, in a periodic amorphous cell of about 72 metal atoms, made self-consistent at the one k-point (¼, ¼, ¼). Each run begins with a rough one in PBEsol, which in a charged cell gives a BRMIX warning, as it starts from neutral atoms. Every run is a single point at a structure that r²SCAN relaxed in our DFT code, in a cell that a learned potential had quenched. A defect's structure is a minimum from a search about one site. It needn't be the lowest there, nor its charge the stable one. The cell has one defect for about 100 O, and a uniform background cancels any charge. Its O are matched to the perfect film's by the least movement, which also names any vacant site, and a distance from the defect is from the nearest of that site and its H. The O K edge is the absorption of X-rays by one O's 1s electron, in the dipole approximation, as the mean of three polarisations. The cell is made self-consistent, without spin, with a whole 1s electron or half of one taken from that O and from the cell, in the meta-GGA r²SCAN or LAK. With that density held, the empty levels are found at four special k-points. A line's energy is its level, plus the cost in total energy of the whole hole in the same functional, plus one constant for each method, which puts crystalline ZnO's highest peak at 537.6 eV, the median of seven published spectra, which span 1.1 eV. Lines are Gaussians, 1 eV wide at half height, and there are no vibrations or excitations of a second electron. Everything is for 528 to 548 eV. The edge is where the cross-section first reaches 0.25 Mb, the mean energy is weighted by it, and a peak is a maximum that stands out by 3% of the highest. An initial-state shift is the depth of r²SCAN's 1s level with no hole, less the mean in the perfect cell. For that, the levels of the half of the atoms that lie furthest from the defect are aligned with the perfect cell's. The O is the hydroxyl's, or at a vacancy the one within 4 Å whose level the vacancy changes most, up or down. It's compared with the O at the same site of the perfect film. A film's spectrum would be the mean over all its O. The initial-state shifts aren't corrected for the charged defect's periodic images or background. In, Ga and Zn count as bonded to O within 2.65, 2.35 and 2.5 Å, and to H within 2.45, 2.2 and 2.25, and H to O within 1.3.", "film's_making": "The film is modelled by 7 cubic, periodic and stoichiometric cells of 153 atoms, with no surface and no hydrogen of their own. A learned potential cooled each from a melt, at 30 K/ps from 1,900 to 700 K, at no pressure. Most compositions were cooled more slowly, but those like this one then tend to crystallise. 3 more of this film's cells were dropped for beginning to crystallise. r²SCAN relaxed the cells to zero pressure, though a cube keeps a shear stress of about 1 GPa, and aged them: it put a vacancy (neutral, and +2) or a proton at each O, or a hydride beside each metal atom, relaxed, undid that and relaxed again, and kept any form that was over 0.04 eV lower with no O–O or metal–metal bond. A wider search can still find lower ones. A sputtered or ALD film isn't made so, and its structure may differ.", "known_errors": "At three sites in r²SCAN with a whole hole, a 3×3×3 mesh in place of the four k-points changed the cross-section by 1% on average, and moved the edge and peaks by at most 0.1 eV, though a faint peak can come or go. No larger cell was tried, and no second code has repeated a spectrum.", "lab_check": "Six measured peaks of crystalline β-Ga₂O₃, In₂O₃ and Mg(OH)₂ were compared with our nearest ones. On the scale that we had fixed beforehand, from the highest peaks of ZnO and MgO, r²SCAN's with a whole hole were 1.0 eV off on average, or 30% of the peaks' spacing, which misses our bar of 15%. That matched different peaks of MgO, so after seeing the spectra we set the scale here on ZnO alone. On it the miss is 0.5 eV (15%) with a whole hole in either functional, which is no fresh test. Half a hole does as well on the oxides, but gives no separate first peak in the hydroxide. The heights weren't checked, and we found no measured spectrum of a film like these or of a defect.", "series": "O K edges: added H atoms in amorphous In–Zn oxide (In:Zn = 1:3)", "cell": {"name": "cell 1, site 129", "atoms_with_no_defect": "In18 Zn54 O81", "side_Å": 12.35, "film's_density_g/cm³": 6.03}, "charge": "+1", "hydrogen_is": "a hydroxyl", "atoms_within_4_Å_of_the_defect_or_described_below,_by_their_numbers_in_this_cell,_xyz_in_Å": "H 153: 0.00 0.00 0.00; O 144: -0.66 -0.71 -0.28; O 129: 0.74 1.36 -0.05; Zn 71: -2.10 0.71 -0.80; Zn 24: -0.33 1.83 1.60; Zn 48: -1.51 -1.55 1.25; Zn 29: 0.05 -1.75 -1.80; In 17: 0.75 1.23 -2.19; O 98: 0.25 -1.64 2.22; O 111: -2.17 1.39 1.04; In 1: 1.86 -2.07 0.82; O 138: 1.90 -2.13 -1.32; O 133: -1.22 2.11 -2.10; O 106: -0.12 -0.44 -3.21; In 6: 2.79 1.62 0.34; O 120: 2.98 -0.38 1.38; O 78: 0.65 1.07 3.13; O 119: 2.88 0.80 -1.78; O 95: -2.83 -0.46 -2.21; O 90: -1.10 -3.28 -1.89; O 137: 0.01 3.80 1.11; O 136: -3.17 -1.13 2.10; In 8: -0.87 3.80 -0.80", "O": "atom 144", "is": "a hydroxyl's O", "neighbours_(and_how_many_O_each_metal_has)": "Zn at 1.94 Å (4 O), Zn at 1.97 Å (4 O), Zn at 2.09 Å (4 O); H at 1.015 Å", "from_the_defect_Å": 1.02, "in_the_perfect_film": "Zn at 1.93 Å (4 O), Zn at 1.94 Å (4 O), Zn at 2.05 Å (4 O), In at 2.26 Å (5 O)", "moved_from_there_Å": 0.23, "initial-state_shift_in_r²SCAN_eV": 0.96, "of_which_the_change_from_the_perfect_film_eV": 0.94, "absorption_in_the_perfect_film": {"cross-section_in_Mb_at_every_0.5_eV_from_528_eV": {"r²SCAN, whole hole": "0.00 0.00 0.00 0.00 0.00 0.01 0.04 0.12 0.30 0.55 0.69 0.74 0.77 0.82 0.94 1.06 1.05 0.95 0.93 0.93 0.71 0.48 0.38 0.36 0.38 0.40 0.39 0.40 0.41 0.38 0.39 0.43 0.45 0.48 0.52 0.55 0.56 0.53 0.47 0.41 0.37", "r²SCAN, half a hole": "0.00 0.00 0.00 0.00 0.01 0.04 0.10 0.21 0.36 0.49 0.58 0.69 0.80 0.88 1.00 1.13 1.11 1.05 1.20 1.22 0.92 0.65 0.52 0.51 0.51 0.48 0.48 0.49 0.47 0.46 0.50 0.52 0.52 0.55 0.58 0.64 0.67 0.62 0.52 0.46 0.45", "LAK, whole hole": "0.00 0.00 0.00 0.00 0.00 0.01 0.05 0.13 0.32 0.56 0.69 0.73 0.75 0.81 0.91 1.01 1.00 0.90 0.88 0.89 0.68 0.46 0.37 0.35 0.37 0.39 0.38 0.39 0.40 0.37 0.37 0.41 0.44 0.47 0.51 0.55 0.55 0.51 0.45 0.40 0.36"}, "peaks_in_eV_(and_Mb)": {"r²SCAN, whole hole": "535.7 (1.07), 537.3 (0.95), 545.8 (0.56)", "r²SCAN, half a hole": "535.7 (1.15), 537.3 (1.26), 545.9 (0.67)", "LAK, whole hole": "535.7 (1.03), 537.3 (0.91), 541.8 (0.40), 545.7 (0.55)"}, "edge_eV": {"r²SCAN, whole hole": 531.88, "r²SCAN, half a hole": 531.64, "LAK, whole hole": 531.84}, "mean_energy_eV": {"r²SCAN, whole hole": 538.88, "r²SCAN, half a hole": 539.03, "LAK, whole hole": 538.85}}, "absorption_with_the_defect": {"cross-section_in_Mb_at_every_0.5_eV_from_528_eV": {"r²SCAN, whole hole": "0.00 0.00 0.00 0.00 0.00 0.00 0.00 0.00 0.01 0.03 0.09 0.20 0.34 0.43 0.51 0.60 0.76 1.03 1.26 1.26 1.13 1.09 1.10 0.91 0.72 0.69 0.82 0.91 0.82 0.63 0.51 0.45 0.40 0.41 0.46 0.50 0.51 0.50 0.47 0.45 0.44", "r²SCAN, half a hole": "0.00 0.00 0.00 0.00 0.00 0.00 0.00 0.01 0.03 0.07 0.14 0.23 0.29 0.35 0.42 0.52 0.66 0.87 1.04 1.09 1.07 1.18 1.18 0.93 0.71 0.68 0.79 0.98 1.09 1.07 0.97 0.79 0.63 0.59 0.62 0.64 0.64 0.61 0.58 0.58 0.53", "LAK, whole hole": "0.00 0.00 0.00 0.00 0.00 0.00 0.00 0.00 0.01 0.03 0.08 0.18 0.32 0.43 0.51 0.59 0.73 0.98 1.23 1.26 1.12 1.05 1.09 0.94 0.74 0.66 0.75 0.87 0.81 0.63 0.49 0.44 0.40 0.39 0.43 0.48 0.49 0.49 0.48 0.45 0.44"}, "peaks_in_eV_(and_Mb)": {"r²SCAN, whole hole": "537.2 (1.29), 541.5 (0.91), 546.0 (0.51)", "r²SCAN, half a hole": "538.7 (1.22), 542.1 (1.09), 545.8 (0.64)", "LAK, whole hole": "537.3 (1.28), 538.9 (1.09), 541.6 (0.87), 546.2 (0.50)"}, "edge_eV": {"r²SCAN, whole hole": 533.69, "r²SCAN, half a hole": 533.62, "LAK, whole hole": 533.75}, "mean_energy_eV": {"r²SCAN, whole hole": 540.07, "r²SCAN, half a hole": 540.67, "LAK, whole hole": 540.07}}, "change_from_the_perfect_film_eV": {"edge": {"r²SCAN, whole hole": 1.81, "r²SCAN, half a hole": 1.98, "LAK, whole hole": 1.91}, "mean energy": {"r²SCAN, whole hole": 1.19, "r²SCAN, half a hole": 1.64, "LAK, whole hole": 1.23}}, "run_times": ["r²SCAN ground state, with core levels and field gradients, in VASP, 2 runs (153 to 154 atoms): 464 to 1,467 s each on 16 vCPUs (AMD EPYC).", "r²SCAN single point with a core hole, and its absorption at that density, in VASP, 2 runs (153 to 154 atoms): 1,236 to 1,429 s each on 16 vCPUs (AMD EPYC, Intel Xeon).", "r²SCAN single point with half a core hole, and its absorption at that density, in VASP, 2 runs (153 to 154 atoms): 1,476 to 1,679 s each on 16 vCPUs (AMD EPYC).", "LAK single point with a core hole, and its absorption at that density, in VASP, 2 runs (153 to 154 atoms): 1,247 to 1,513 s each on 16 vCPUs (Intel Xeon).", "LAK ground state, with core levels and field gradients, in VASP, 2 runs (153 to 154 atoms): 387 to 685 s each on 16 vCPUs (AMD EPYC, Intel Xeon)."]}